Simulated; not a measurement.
{"formula": "K2CaHgSb2", "space_group": "Ibam", "property": "relaxed structure and formation energy", "method": {"name": "r²SCAN+rVV10", "program": "dft"}, "notes": ["A learned potential took the relaxation's first steps, and DFT finished it. No distortion of lower symmetry was looked for, except any that an order of spins or orbitals brings, so the crystal may be unstable against one.", "The values with spin–orbit coupling rest on a further run, with no atom moved. All the others leave it out.", "The hull is built from a list of measured and predicted phases of these elements, in the same method. Most of those were relaxed by a learned potential and then loosely by DFT, which in a few left the potential's cell as it was.", "Our list of phases has no other structure of this formula, so none was compared.", "Without spin–orbit coupling, a narrow gap in r²SCAN+rVV10 of a compound of Sb, Te, Hg or Tl can be too wide as well as too narrow."], "caution": "Some of these results are doubtful; see the notes after them.", "values": {"formation_energy_eV_per_atom": -0.682, "energy_above_hull_meV_per_atom": 34, "cohesive_energy_eV_per_atom": 2.41, "band_gap_eV": 0.63, "gap_is_direct": false, "least_direct_gap_eV": 0.66, "density_g_per_cm3": 4.51, "volume_Å3_per_atom": 34.5, "magnetic_order": "none", "formation_energy_with_spin_orbit_eV_per_atom": -0.691, "band_gap_with_spin_orbit_eV": 0.53, "least_direct_gap_with_spin_orbit_eV": 0.57, "dimensions_of_bonding": 3, "is_polar": false, "nearest_neighbours_Å": {"Hg–Sb": 3.01, "Ca–Sb": 3.1, "K–Sb": 3.45}, "neighbours": {"K": "5 Sb at 3.45 to 3.88 Å, 2 Hg at 3.74 Å, 2 Ca at 3.88 Å and 4 K (2 at 4.27 and 2 at 4.40 Å) [1 more Sb at 4.58 Å]", "Ca": "4 Sb at 3.10 Å, 2 Hg at 3.49 Å, 2 Ca at 3.63 Å and 4 K at 3.88 Å", "Hg": "4 Sb at 3.01 Å, 2 Ca at 3.49 Å, 2 Hg at 3.63 Å and 4 K at 3.74 Å", "Sb": "2 Hg at 3.01 Å, 2 Ca at 3.10 Å and 5 K at 3.45 to 3.88 Å [1 more K at 4.58 Å]"}, "lowest_mixture_of_other_formulas": [{"formula": "KCaSb", "space_group": "Pnma", "share_of_atoms": 0.5, "formation_energy_eV_per_atom": -0.986, "structure_is_from": "our own calculations"}, {"formula": "KHgSb", "space_group": "P6_3/mmc", "share_of_atoms": 0.5, "formation_energy_eV_per_atom": -0.447, "structure_is_from": "the Materials Project"}], "energy_above_that_mixture_meV_per_atom": 34}, "structure": {"cell": {"a": 6.973, "b": 16.344, "c": 7.265}, "sites": [["K", "8j", 0.2291, 0.3252, 0], ["Ca", "4a", 0, 0, 0.25], ["Hg", "4b", 0.5, 0, 0.25], ["Sb", "8j", 0.239, 0.6056, 0]], "relaxed_in": "r²SCAN+rVV10", "before_relaxation": {"source": "a calculated one from the Alexandria database", "space_group": "Ibam", "cell": {"a": 7.036, "b": 16.655, "c": 7.374}, "sites": [["K", "8j", 0.2277, 0.3246, 0], ["Ca", "4a", 0, 0, 0.25], ["Hg", "4b", 0.5, 0, 0.25], ["Sb", "8j", 0.2412, 0.6053, 0]]}}, "notes_on_the_results": {"notes": ["With a gap as narrow as this crystal's, r²SCAN+rVV10 can put the wrong valley lowest, as it does in Ge.", "The formation energy is relative to bcc K, fcc Ca, solid Hg and rhombohedral Sb.", "No moments survive from a start with parallel spins.", "The band gap is indirect, from Γ to the zone-boundary point k = (0, 1, 0). The least direct gap lies at the zone-boundary point k = (0, 1, 0). Here k is in the reciprocal axes of the conventional cell."], "on_the_method": {"known_error": "On compounds with a large volume per atom in our tests, it missed measured formation enthalpies by 0.06 eV per atom and volumes by 1.7% on average. Its competing phases and elements may have used any of our builds. Put on one zero, their energies agreed within 0.13 meV per atom in nine of ten, but about one magnetic run in fifty ended in another state."}}, "run_times": {"relaxation_and_ground_state": ["The learned potential PET-MAD, first guess at the structure, which DFT may not use (12 atoms): 12 s on 4 vCPUs (AMD EPYC).", "r²SCAN+rVV10 single point, 4 runs (12 atoms): from 18 s (24 k-points, spin-polarised) to 48 s (128 k-points) on 4 vCPUs (Intel Xeon), summing to 2.0 min.", "r²SCAN+rVV10 relaxation (12 atoms, 48 k-points, 6 steps): 22 s on 16 vCPUs (Intel Xeon).", "r²SCAN+rVV10 single point with band energies (12 atoms, 72 k-points, bands at 59 k-points): 9 s on 16 vCPUs (AMD EPYC).", "r²SCAN+rVV10 single point with band energies (12 atoms, 72 k-points, bands at 8 k-points): 21 s on 4 vCPUs (Intel Xeon).", "r²SCAN+rVV10+SOC single point with band energies (12 atoms, 32 k-points, bands at 10 k-points): 19 s on 16 vCPUs (Intel Xeon).", "Together these used 24 vCPU-minutes."]}}